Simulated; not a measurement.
{"formula": "V6WCo", "space_group": "Pm-3", "property": "orbital make-up of the electronic states", "method": {"name": "r²SCAN, with Löwdin's projections of the states", "program": "our DFT code", "known_error": "In our tests on 61 crystals, our DFT code and VASP agreed within 0.05 eV on a centre and 1 point on a share nine times in ten, but another choice of orbitals often changes a share by 10 to 60% of itself, and typically moves a centre by 0.1 eV, or by 0.3 for an early metal's d and 0.7 for a metal's p."}, "notes": ["Our DFT code projects the states on free atoms' orbitals, made orthogonal by Löwdin's method, and our own script averages over energy, so counts and shares are approximate.", "A shell's centre is the mean energy of the middle 80% of its filled states, over all its element's atoms, and its marks are the means around their 10% and 90% points. Its count includes its share of the bonds, so a formally empty shell has one too.", "Energies are from the Fermi level, and states are counted down to −12 eV, or −17 for V 3d and W 5d. A shell may have gaps between its marks, so its centre is a mean and needn't be a level. Weight in a distant band can pull a mark far out, and the centre too.", "Densities of states are of both spins, and are converged to about 5%, except beside narrow peaks and in dips. Those at the Fermi level are averaged over about 0.1 eV, so beside a steep edge they take in its tail.", "The rest of the states lies in shells that aren't named, such as most elements' outer s, or in no orbital, as between the atoms. Most metals' empty p shells aren't projected on, so their neighbours' counts and shares take in part of that weight.", "These states are calculated without spin–orbit coupling, which would split W 5d.", "The remaining notes are on the crystal's structure and ground state.", "r²SCAN puts the magnetic metals Cr, Fe and Co too low in energy beside many of their compounds, so one that has been made can seem unstable, most of all where that element is among its competing phases."], "values": {"filled_shells": {"V 3d": {"electrons_per_atom": 4.0, "centre_eV": -1.67, "lower_mark_eV": -3.5, "upper_mark_eV": -0.4}, "W 5d": {"electrons_per_atom": 5.2, "centre_eV": -2.39, "lower_mark_eV": -3.8, "upper_mark_eV": -0.7}, "Co 3d": {"electrons_per_atom": 7.8, "centre_eV": -2.04, "lower_mark_eV": -3.2, "upper_mark_eV": -0.9}}, "states_at_the_fermi_level_per_eV_per_atom": 1.11, "mean_states_per_eV_per_atom_in_ranges_from_the_fermi_level": {"−1.5 to 0 eV": 1.49, "−0.3 to 0 eV": 1.06, "0 to 0.3 eV": 1.07, "0 to 1.5 eV": 0.99}, "shares_at_the_fermi_level_percent": {"V 3d": 73, "Co 3d": 9, "W 5d": 8, "the rest": 11}, "states_at_the_fermi_level_per_eV_per_atom_of_its_element": {"V 3d": 1.08, "W 5d": 0.7, "Co 3d": 0.77}}, "structure": {"cell": {"a": 4.735}, "sites": [["V", "6f", 0.2557, 0, 0.5], ["W", "1a", 0, 0, 0], ["Co", "1b", 0.5, 0.5, 0.5]], "relaxed_in": "r²SCAN", "starting_structure": "a calculated one from the Alexandria database"}, "ground_state": {"method": "r²SCAN", "program": "our DFT code", "energy_above_hull_meV_per_atom": 85, "magnetic_order": "none"}, "notes_on_the_results": {"notes": ["Within 1.5 eV of the Fermi level the density of states, per eV and atom and averaged over about 0.1 eV, is highest (2.12) at −1.30 eV. It stays above half of that from −1.73 to −0.48 eV, which reaches beyond those 1.5 eV. Within 1.5 eV of the Fermi level it is lowest (0.78) at +1.20 eV."]}, "run_times": {"this_property": ["Our DFT code, r²SCAN single point with density of states (8 atoms, 8×8×8 k-mesh, 14×14×14 k-mesh for the density of states): 22 s on 4 vCPUs (AMD EPYC)."]}}